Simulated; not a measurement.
{"formula": "Y4SiN3", "space_group": "P6_3/mmc", "property": "Bader charges", "method": {"name": "r²SCAN, with Bader's analysis of the density", "program": "our DFT code", "known_error": "In our tests on over 100 crystals, our DFT code's and VASP's mean charges of an element differed by 0.01 e in the median, and by about 0.3 e at most, in perchlorates, where our DFT code's match a calculation with all the electrons."}, "notes": ["Sites are numbered by element in the order of the structure's list, and are given only where an element's atoms differ by 0.05 e or more.", "A Bader charge is not an oxidation state: in a salt it's usually smaller, and in an alloy it also counts how the atoms share the space.", "Our own script averages the atoms' charges, and gives any maximum of the density on a bond between two like atoms of a non-metal or metalloid to those atoms.", "Electrons between the atoms, as in an electride, count as an atom's unless the density has a maximum there."], "values": {"mean_charges_e": {"Y": 1.84, "Si": -1.39, "N": -1.99}, "charges_of_unlike_sites_e": {"Y1": 1.77, "Y2": 1.9}, "mean_basin_volumes_Å3": {"Y": 13.9, "Si": 29.5, "N": 16.4}}, "structure": {"cell": {"a": 3.486, "c": 25.508}, "sites": [["Y", "4e", 0, 0, 0.1624], ["Y", "4f", "1/3", "2/3", 0.054], ["Si", "2c", "1/3", "2/3", 0.25], ["N", "2a", 0, 0, 0], ["N", "4f", "1/3", "2/3", 0.6125]], "relaxed_in": "r²SCAN", "starting_structure": "a calculated one from the Open Quantum Materials Database"}, "ground_state": {"method": "r²SCAN", "program": "our DFT code", "energy_above_hull_meV_per_atom": 115, "magnetic_order": "none"}, "run_times": {"this_property": ["Our DFT code, r²SCAN single point with Bader charges (16 atoms, 392 k-points): 23 s on 4 vCPUs (AMD EPYC)."]}}